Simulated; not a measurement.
{"property": "hyperfine couplings of a paramagnetic defect, as ESR and ENDOR would see them", "host": "monoclinic ZrO₂", "formula": "ZrO2", "defect": "Hg on a site of Zr", "symbol": "Hg_Zr", "charge": -1, "spin_S": "1/2", "method": "Every coupling is calculated by DFT, and not measured, in the plane-wave PAW program VASP 6.6.1 (a patched build), with the tensors as in Szász, Hornos, Marsman and Gali (Phys. Rev. B 88, 075202). Each is under its method's name: the screened hybrid HSE06; DD-PBE0, an unscreened hybrid with a share of 1/ε∞ = 0.206 of exact exchange (with ε∞ from r²SCAN in our DFT code); the meta-GGA r²SCAN; or the GGA PBEsol. With less exact exchange a trapped carrier tends to spread further. The cell has 144 sites, on r²SCAN's lattice from our DFT code, with the Γ point alone, a cutoff of 400 eV and the PAW files Hg, O and Zr_sv_GW. The starting structure and the spin came from an earlier search over sites, shapes and spins, in r²SCAN and HSE06 in our DFT code. HSE06 relaxed it at that spin, aiming at forces under 0.05 eV/Å. Each method was then made self-consistent at that one structure and spin, from HSE06's orbitals. The contact term includes VASP's perturbative term for the core's polarisation at O, which VASP finds with a GGA's potential in every method. It leaves out the frozen core's polarisation at Hg and Zr. The calculation is scalar-relativistic, with no spin–orbit coupling, and so has no g shift and no orbital term. It has no vibrations either. Nuclear spins, moments and abundances are from EasySpin's table, after Stone (IAEA INDC(NDS)-0658 and 0650).", "lab_check": "For nuclei other than transition-metal guests' own, the method passed its check against 73 measured couplings of 45 centres: HSE06's median error in a coupling's size was 7%, with 65 within 30%. DD-PBE0's was 7%, r²SCAN's 10% and PBEsol's 19%. HSE06's median error in 16 measured quadrupole couplings' sizes was 8%, and 58 of 71 centres had the point group of their source's model. Signs weren't checked, and many of the measured values were read from abstracts or from others' tables. Another 8 measured centres have no finished calculation.", "known_error": "In tests in HSE06 on a few centres, the largest coupling of the atom with the most spin changed by up to 7% in a cell twice as large (5 centres, in SiC, AlN, Si₃N₄ and HfO₂), by up to 3% with a higher cutoff and finer grids (9 centres), and by under 1% when relaxed further (10). In the first two of those tests, weaker couplings changed by up to 11% and 6%. All of those were at the Γ point. For five more centres in smaller cells of InGaZnO₄, In₂O₃ and ZnO, three of them at a mean-value point, the higher cutoff and finer grids changed none by over 4%. In narrower gaps the spin reaches further, and the errors are larger: for Se⁺ in Si, in PBEsol, 512 sites on a mesh changed the nearest Si's coupling by about 20%, and a weaker one by over a factor of two. Each PAW file was tested on a few small radicals or free ions, against all-electron X2C in PySCF in the same functional, with the coupling's operator by our own code. Each isotope below has VASP's error in a for the worst test with s-like spin, and for the worst with pure p or d spin, whose a comes from polarisation alone, where there was such a test. Those errors are percentages of the all-electron HSE06 value, and a positive one lies on the side away from zero. With p or d spin, much of r²SCAN's and PBEsol's difference from HSE06 in a is this error in the core's treatment, so b and the atoms' spins compare the functionals more fairly. The field gradients weren't tested in that way. Quadrupole couplings of B, Zn, Ga, Ge and In may be somewhat off. Searching 47 defects again, with three times the random moves, found a state that was over 0.1 eV lower at 5 of their 154 stable charges (3%), all in oxides.", "definitions": "Couplings are for H = S·A·I, with the state's whole spin S, and include the sign of the isotope's magnetic moment. The isotropic part a is the contact term. The axial part b is half of the dipolar principal value of largest size, so an axial tensor has a + 2b along its axis and a − b across it. At g = 2, 28.0 MHz splits a line by 1 mT. Vzz is the electric field gradient's principal value of largest size, and η is |Vxx − Vyy|/|Vzz|. In the methods other than HSE06, b and Vzz are from the principal values whose axes lie nearest to HSE06's. An atom's spin is the net spin, in electrons, of all the space that is nearer to it than to any other atom, so a vacancy's is shared among its neighbours. The parts by angular momentum are those within its PAW sphere, which misses much of a diffuse orbital and can take in some of a neighbour's. Places are in Å from the defect's middle. They and the axes are in the Cartesian frame of the primitive cell below. A small v is a vacancy.", "notes": ["In the search this charge was never the lowest, at any Fermi level in the gap, so it would be seen only out of equilibrium, as after light or irradiation.", "The a of Hg is rough here, as it leaves out the core's polarisation. VASP's term for that is 24% of it in HSE06, 26% of it in DD-PBE0, 30% of it in r²SCAN and 52% of it in PBEsol.", "A small a of Zr is rough, and wasn't used in finding the point group. The couplings were calculated with VASP's fine grid doubled. "], "structure_in_HSE06": {"in_words": "One Hg lies on a 7-fold site of Zr, with 7 O at 2.12 to 2.62 Å.", "atoms_as_element_x_y_z_spin": ["Hg 0.00 0.00 0.00 0.19", "O -1.84 1.03 -0.26 0.19", "O -0.76 -0.82 -1.90 0.38", "O 0.79 1.40 1.53 0.09", "O -1.15 -1.77 0.86 -0.01", "O 1.69 -1.26 -0.97 0.10", "O 1.33 1.61 -1.23 0.00", "O 1.30 -1.28 1.87 0.00"]}, "spin_on_all_atoms_by_element": {"HSE06": {"Hg": 0.19, "O": 0.82, "Zr": -0.01}, "DD-PBE0": {"Hg": 0.2, "O": 0.82, "Zr": -0.01}, "r²SCAN": {"Hg": 0.2, "O": 0.82, "Zr": -0.01}, "PBEsol": {"Hg": 0.2, "O": 0.8, "Zr": 0.0}}, "isotopes": {"¹⁹⁹Hg": {"I": "1/2", "γ/2π_MHz/T": 7.712, "natural_abundance_percent": 16.87, "tests_on_radicals": {"with s-like spin": {"all_electron_a_in_HSE06_MHz": 6331, "VASP's_error_percent": {"HSE06": 7, "r²SCAN": 8, "PBEsol": 13}}, "VASP's_error_in_b_in_HSE06_percent": 9}}, "¹⁷O": {"I": "5/2", "γ/2π_MHz/T": -5.774, "Q_barn": -0.0256, "natural_abundance_percent": 0.038, "tests_on_radicals": {"with s-like spin": {"all_electron_a_in_HSE06_MHz": -275, "VASP's_error_percent": {"HSE06": 3, "r²SCAN": 15, "PBEsol": 6}}, "with pure p spin": {"all_electron_a_in_HSE06_MHz": -58.8, "VASP's_error_percent": {"HSE06": 5, "r²SCAN": 69, "PBEsol": 19}}, "VASP's_error_in_b_in_HSE06_percent": 2}}, "⁹¹Zr": {"I": "5/2", "γ/2π_MHz/T": -3.975, "Q_barn": -0.176, "natural_abundance_percent": 11.22, "tests_on_radicals": {"with pure d spin": {"all_electron_a_in_HSE06_MHz": 241, "VASP's_error_percent": {"HSE06": 16, "r²SCAN": 58}}, "with s-like spin": {"all_electron_a_in_HSE06_MHz": -255, "VASP's_error_percent": {"HSE06": -12, "r²SCAN": -9, "PBEsol": -10}}, "VASP's_error_in_b_in_HSE06_percent": 0}}}, "about_the_shells": "No symmetry was imposed on the runs. The approximate point group has those of the crystal's operations that keep the nearby atoms within 0.07 Å (0.2 Å in a flexible network, if its bonds match), and the main spins and their couplings within 15%, in HSE06 or on a mesh if one was run. Spins and tensors are averaged over it, since the supercell and its k-point often have less symmetry than the defect. Where they split like nuclei by more than that, the group found is too low. A shell is the nuclei of one element that lie about as far from the defect's middle and whose principal values match within about 5% of the largest, by symmetry or by chance. Its values are their mean, and its place, neighbours and axis are those of one of them. Only the defect's own atoms, those with the most spin and the most strongly coupled are given, and none that lies nearly as close to the defect's image in the next cell. The values are for one frozen structure, whose spin can be gathered on fewer atoms than ESR finds. A real centre that hops or tunnels between like distortions shows their average, and one on another of the host's sites may differ.", "approximate_point_group": "C1", "shells": [{"nucleus": "¹⁹⁹Hg", "count": 1, "role": "the defect's own", "place_Å": "0.00 0.00 0.00", "from_the_nearest_atom_with_the_most_spin_Å": 2.2, "neighbours": "6 O at 2.12 to 2.43 Å", "spin_on_each_atom": {"HSE06": 0.191, "DD-PBE0": 0.195, "r²SCAN": 0.196, "PBEsol": 0.197}, "spin_in_its_sphere_in_HSE06": {"s": -0.027, "p": -0.014, "d": 0.215}, "isotropic_a_MHz": {"HSE06": -1834, "DD-PBE0": -1673, "r²SCAN": -1386, "PBEsol": -754}, "axial_b_MHz": {"HSE06": -115, "DD-PBE0": -117, "r²SCAN": -116, "PBEsol": -116}, "principal_values_in_HSE06_MHz": [-2065, -1753, -1685], "axis_of_b_in_HSE06": "0.38 0.71 -0.59"}, {"nucleus": "¹⁷O", "count": 1, "role": "the one with the most spin in HSE06", "place_Å": "-0.76 -0.82 -1.90", "neighbours": "2 Zr at 2.08 to 2.11 Å and 1 Hg at 2.20 Å", "spin_on_each_atom": {"HSE06": 0.384, "DD-PBE0": 0.365, "r²SCAN": 0.319, "PBEsol": 0.28}, "spin_in_its_sphere_in_HSE06": {"s": 0.009, "p": 0.334}, "isotropic_a_MHz": {"HSE06": -50.7, "DD-PBE0": -46.7, "r²SCAN": -63.0, "PBEsol": -33.9}, "core's_part_of_a_in_HSE06_MHz": 54.0, "axial_b_MHz": {"HSE06": -62.4, "DD-PBE0": -59.3, "r²SCAN": -51.6, "PBEsol": -43.7}, "principal_values_in_HSE06_MHz": [-176, 12.7, 10.8], "axis_of_b_in_HSE06": "0.33 0.34 0.88", "quadrupole_coupling_eQVzz/h_MHz": {"HSE06": -8.32, "DD-PBE0": -7.94, "r²SCAN": -6.86, "PBEsol": -6.16}, "η_in_HSE06": 0.33}, {"nucleus": "¹⁷O", "count": 1, "place_Å": "-1.84 1.03 -0.26", "from_the_nearest_atom_with_the_most_spin_Å": 2.69, "neighbours": "2 Zr at 2.01 to 2.10 Å and 1 Hg at 2.12 Å", "spin_on_each_atom": {"HSE06": 0.192, "DD-PBE0": 0.192, "r²SCAN": 0.19, "PBEsol": 0.179}, "spin_in_its_sphere_in_HSE06": {"s": 0.008, "p": 0.174}, "isotropic_a_MHz": {"HSE06": -51.4, "DD-PBE0": -49.0, "r²SCAN": -57.0, "PBEsol": -38.9}, "core's_part_of_a_in_HSE06_MHz": 27.9, "axial_b_MHz": {"HSE06": -32.6, "DD-PBE0": -32.5, "r²SCAN": -31.8, "PBEsol": -28.7}, "principal_values_in_HSE06_MHz": [-117, -19.3, -18.4], "axis_of_b_in_HSE06": "0.90 -0.43 0.13", "quadrupole_coupling_eQVzz/h_MHz": {"HSE06": -5.57, "DD-PBE0": -5.54, "r²SCAN": -5.31, "PBEsol": -5.12}, "η_in_HSE06": 0.19}, {"nucleus": "¹⁷O", "count": 1, "place_Å": "1.69 -1.26 -0.97", "from_the_nearest_atom_with_the_most_spin_Å": 2.66, "neighbours": "3 Zr at 2.15 to 2.24 Å and 1 Hg at 2.32 Å", "spin_on_each_atom": {"HSE06": 0.101, "DD-PBE0": 0.102, "r²SCAN": 0.103, "PBEsol": 0.102}, "spin_in_its_sphere_in_HSE06": {"s": 0.003, "p": 0.089}, "isotropic_a_MHz": {"HSE06": -22.5, "DD-PBE0": -21.3, "r²SCAN": -25.2, "PBEsol": -16.5}, "core's_part_of_a_in_HSE06_MHz": 14.5, "axial_b_MHz": {"HSE06": -17.0, "DD-PBE0": -17.0, "r²SCAN": -16.8, "PBEsol": -15.9}, "principal_values_in_HSE06_MHz": [-56.6, -5.69, -5.34], "axis_of_b_in_HSE06": "0.80 -0.46 -0.39", "quadrupole_coupling_eQVzz/h_MHz": {"HSE06": -2.55, "DD-PBE0": -2.58, "r²SCAN": -2.6, "PBEsol": -2.6}, "η_in_HSE06": 0.15}, {"nucleus": "¹⁷O", "count": 1, "place_Å": "0.79 1.40 1.53", "from_the_nearest_atom_with_the_most_spin_Å": 4.37, "neighbours": "3 Zr at 2.15 to 2.25 Å and 1 Hg at 2.22 Å", "spin_on_each_atom": {"HSE06": 0.086, "DD-PBE0": 0.091, "r²SCAN": 0.105, "PBEsol": 0.108}, "spin_in_its_sphere_in_HSE06": {"s": 0.004, "p": 0.076}, "isotropic_a_MHz": {"HSE06": -26.8, "DD-PBE0": -26.3, "r²SCAN": -32.4, "PBEsol": -22.9}, "core's_part_of_a_in_HSE06_MHz": 12.3, "axial_b_MHz": {"HSE06": -14.6, "DD-PBE0": -15.2, "r²SCAN": -17.3, "PBEsol": -17.1}, "principal_values_in_HSE06_MHz": [-55.9, -12.3, -12.1], "axis_of_b_in_HSE06": "0.45 0.66 0.60", "quadrupole_coupling_eQVzz/h_MHz": {"HSE06": -3.22, "DD-PBE0": -3.31, "r²SCAN": -3.53, "PBEsol": -3.7}, "η_in_HSE06": 0.11}, {"nucleus": "⁹¹Zr", "count": 1, "place_Å": "-2.89 2.54 0.54", "from_the_nearest_atom_with_the_most_spin_Å": 4.67, "neighbours": "7 O at 2.01 to 2.33 Å", "spin_on_each_atom": {"HSE06": 0.004, "DD-PBE0": 0.004, "r²SCAN": 0.004, "PBEsol": 0.005}, "spin_in_its_sphere_in_HSE06": {"s": 0.002, "p": 0.001, "d": 0.002, "f": 0.001}, "isotropic_a_MHz": {"HSE06": -16.1, "DD-PBE0": -15.6, "r²SCAN": -13.9, "PBEsol": -14.4}, "axial_b_MHz": {"HSE06": -2.85, "DD-PBE0": -2.82, "r²SCAN": -2.68, "PBEsol": -2.64}, "principal_values_in_HSE06_MHz": [-21.8, -13.6, -13.0], "axis_of_b_in_HSE06": "-0.57 0.73 0.37", "quadrupole_coupling_eQVzz/h_MHz": {"HSE06": 20.9, "DD-PBE0": 21.0, "r²SCAN": 21.2, "PBEsol": 21.2}, "η_in_HSE06": 0.86}, {"nucleus": "¹⁷O", "count": 1, "place_Å": "-0.27 -1.60 -4.42", "from_the_nearest_atom_with_the_most_spin_Å": 2.68, "neighbours": "3 Zr at 2.05 to 2.16 Å", "spin_on_each_atom": {"HSE06": 0.024, "DD-PBE0": 0.025, "r²SCAN": 0.028, "PBEsol": 0.03}, "spin_in_its_sphere_in_HSE06": {"s": 0.001, "p": 0.022}, "isotropic_a_MHz": {"HSE06": -3.82, "DD-PBE0": -3.48, "r²SCAN": -4.96, "PBEsol": -2.35}, "core's_part_of_a_in_HSE06_MHz": 3.59, "axial_b_MHz": {"HSE06": -4.3, "DD-PBE0": -4.28, "r²SCAN": -4.72, "PBEsol": -4.76}, "principal_values_in_HSE06_MHz": [-12.4, 0.59, 0.36], "axis_of_b_in_HSE06": "-0.45 0.51 0.73", "quadrupole_coupling_eQVzz/h_MHz": {"HSE06": -0.5, "DD-PBE0": -0.47, "r²SCAN": -0.37, "PBEsol": -0.35}, "η_in_HSE06": 0.79}, {"nucleus": "⁹¹Zr", "count": 1, "place_Å": "-2.49 0.36 -2.14", "from_the_nearest_atom_with_the_most_spin_Å": 2.11, "neighbours": "7 O at 2.06 to 2.29 Å", "spin_on_each_atom": {"HSE06": -0.005, "DD-PBE0": -0.004, "r²SCAN": -0.003, "PBEsol": -0.001}, "spin_in_its_sphere_in_HSE06": {"s": -0.001, "d": -0.004}, "isotropic_a_MHz": {"HSE06": 8.92, "DD-PBE0": 8.23, "r²SCAN": 7.55, "PBEsol": 6.97}, "axial_b_MHz": {"HSE06": -1.41, "DD-PBE0": -1.4, "r²SCAN": -1.34, "PBEsol": -1.28}, "principal_values_in_HSE06_MHz": [10.4, 10.3, 6.1], "axis_of_b_in_HSE06": "-0.33 0.65 0.69", "quadrupole_coupling_eQVzz/h_MHz": {"HSE06": -24.3, "DD-PBE0": -24.3, "r²SCAN": -24.2, "PBEsol": -24.1}, "η_in_HSE06": 0.62}], "agreement_between_methods": {"about": "Each is against HSE06. The overlap is 1 − Σ|s − s′|/Σ(|s| + |s′|) over all atoms, and is 1 where their spins are the same. The counts and the mean are over the shells above that have a principal value of 5 MHz or more in HSE06, and the mean is of the changes' sizes, in the principal value whose axis lies nearest to that of HSE06's largest. DD-PBE0 has nearly HSE06's share of exact exchange in this host, so their agreement is little test.", "DD-PBE0": {"overlap_of_the_atoms'_spins": 0.98, "shells_with_the_same_sign_of_a": "8 of 8", "same_strongest_shell": true, "mean_change_in_the_largest_principal_value_percent": 4}, "r²SCAN": {"overlap_of_the_atoms'_spins": 0.94, "shells_with_the_same_sign_of_a": "8 of 8", "same_strongest_shell": true, "mean_change_in_the_largest_principal_value_percent": 12}, "PBEsol": {"overlap_of_the_atoms'_spins": 0.89, "shells_with_the_same_sign_of_a": "8 of 8", "same_strongest_shell": true, "mean_change_in_the_largest_principal_value_percent": 19}}, "host_crystal": {"space_group": "P2_1/c", "primitive_cell_Å": ["5.1534 0.0000 -0.0098", "0.0000 5.2249 0.0000", "-0.8617 0.0000 5.2606"], "supercell_matrix": [[-1, -2, -1], [1, -2, 1], [-2, 1, 1]], "nearest_image_Å": 12.5}, "run_times": ["a rough start in PBEsol or PBEsol+U, an HSE06 relaxation, and the couplings in HSE06 and then in the three other methods, in VASP (144 atoms): 9,038 s on 16 vCPUs (AMD EPYC)."]}